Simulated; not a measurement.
{"formula": "KNa2P3O9", "space_group": "P-1", "property": "electronic permittivity and Born charges", "method": {"name": "HSE06 perturbation theory, with the ions held, on the structure from r²SCAN", "program": "dft", "known_error": "In our tests of HSE06 on 19 crystals without moments, the electronic permittivity was typically 2% from the measured one, and at worst 35% too low."}, "notes": ["The indices and the reflectance, at normal incidence, hold well below the gap and above the vibrations, and the polarisability is by Clausius and Mossotti's relation. A single permittivity is a mean over directions, and the single index and the reflectance follow from the mean electronic permittivity. The principal indices are listed lowest first, and the birefringence is their spread.", "Tensors have x along a and y in the plane of a and b, and a Born tensor is that of the atom at its site's listed position, with a row for each direction of the field. An element's sites are numbered in the structure's order.", "The structure's stability wasn't tested in HSE06.", "The remaining notes are on the crystal's structure and ground state.", "The gap in r²SCAN is typically 20 to 30% too narrow, by our tests."], "values": {"electronic_permittivity": 2.25, "refractive_index": 1.5, "principal_refractive_indices": [1.486, 1.508, 1.511], "birefringence": 0.025, "reflectance_below_the_gap": 0.04, "electronic_polarisability_Å3_per_formula_unit": 14.0, "electronic_permittivity_tensor": [[2.24, -0.03, -0.02], [-0.03, 2.25, -0.01], [-0.02, -0.01, 2.27]], "born_charges_e": [{"site": "K", "mean": 1.22, "tensor": [[1.19, -0.01, -0.13], [-0.04, 1.2, -0.01], [-0.08, -0.05, 1.28]]}, {"site": "Na1", "mean": 1.18, "tensor": [[1.22, 0.06, 0.05], [0.05, 1.16, -0.03], [0.08, 0.05, 1.16]]}, {"site": "Na2", "mean": 1.12, "tensor": [[1.22, 0.07, 0.14], [0.08, 1.16, 0.09], [0.05, 0.04, 0.99]]}, {"site": "P1", "mean": 3.1, "tensor": [[2.95, -0.12, -0.3], [-0.1, 2.9, -0.18], [-0.05, 0.02, 3.44]]}, {"site": "P2", "mean": 3.11, "tensor": [[2.81, -0.45, 0.05], [-0.03, 3.35, -0.22], [-0.02, -0.4, 3.17]]}, {"site": "P3", "mean": 3.06, "tensor": [[3.17, -0.19, -0.08], [-0.6, 3.0, 0.07], [-0.28, 0.09, 3.01]]}, {"site": "O1", "mean": -1.36, "tensor": [[-1.48, -0.21, 0.32], [-0.21, -1.22, 0.2], [0.45, 0.29, -1.39]]}, {"site": "O2", "mean": -1.58, "tensor": [[-1.12, 0.16, -0.01], [0.13, -1.41, 0.77], [0.01, 0.74, -2.23]]}, {"site": "O3", "mean": -1.36, "tensor": [[-1.53, 0.16, -0.33], [0.23, -1.14, 0.2], [-0.42, 0.14, -1.42]]}, {"site": "O4", "mean": -1.33, "tensor": [[-1.68, -0.3, -0.16], [-0.05, -1.22, -0.09], [-0.06, -0.09, -1.08]]}, {"site": "O5", "mean": -1.36, "tensor": [[-1.1, 0.17, 0.12], [0.13, -1.62, -0.35], [0.04, -0.36, -1.37]]}, {"site": "O6", "mean": -1.32, "tensor": [[-1.43, -0.24, -0.17], [-0.25, -1.25, -0.12], [-0.32, -0.25, -1.28]]}, {"site": "O7", "mean": -1.34, "tensor": [[-1.32, -0.16, -0.12], [-0.42, -1.57, -0.09], [-0.04, 0.01, -1.13]]}, {"site": "O8", "mean": -1.57, "tensor": [[-1.41, 0.23, 0.73], [0.25, -1.31, -0.28], [0.74, -0.26, -1.98]]}, {"site": "O9", "mean": -1.57, "tensor": [[-1.5, 0.84, -0.11], [0.83, -2.02, 0.06], [-0.11, 0.04, -1.19]]}]}, "structure": {"cell": {"a": 6.728, "b": 6.878, "c": 9.449, "alpha": 86.91, "beta": 70.04, "gamma": 75.55}, "sites": [["K", "2i", 0.1588, 0.4648, 0.1628], ["Na", "2i", 0.2274, 0.9273, 0.8294], ["Na", "2i", 0.2851, 0.2166, 0.4869], ["P", "2i", 0.237, 0.7448, 0.4763], ["P", "2i", 0.2931, 0.9547, 0.1942], ["P", "2i", 0.3746, 0.3877, 0.7811], ["O", "2i", 0.0623, 0.6496, 0.5671], ["O", "2i", 0.1492, 0.8723, 0.3503], ["O", "2i", 0.1576, 0.0042, 0.0963], ["O", "2i", 0.248, 0.2659, 0.7386], ["O", "2i", 0.2583, 0.5785, 0.8697], ["O", "2i", 0.3326, 0.867, 0.548], ["O", "2i", 0.3943, 0.1067, 0.2294], ["O", "2i", 0.4317, 0.5682, 0.3662], ["O", "2i", 0.479, 0.7483, 0.1264]], "relaxed_in": "r²SCAN", "starting_structure": "a measured one from the Crystallography Open Database"}, "ground_state": {"method": "r²SCAN", "program": "dft", "energy_above_hull_meV_per_atom": 1, "magnetic_order": "none"}, "run_times": {"this_property": ["HSE06 single point (30 atoms, 12 k-points): 41 s on 16 vCPUs (Intel Xeon).", "HSE06 DFPT permittivity and Born charges with their ground state (30 atoms, 12 k-points, further k-points of its own for the field's response): 92 s on 16 vCPUs (AMD EPYC).", "Together these used 35 vCPU-minutes."]}}